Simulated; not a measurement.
{"formula": "Cr2S2IBr", "space_group": "Pmm2", "property": "lattice thermal conductivity", "of": {"temperature_K": 300}, "method": {"name": "the phonons' Boltzmann equation with three-phonon, four-phonon and isotope scattering but none by spins, and wave-like tunnelling between branches, on forces from r²SCAN+rVV10", "program": "The DFT code, phono3py 4.13 and FourPhonon 1.3, with our own scripts for the force constants", "known_error": "In our test of r²SCAN+rVV10 near 300 K on 14 crystals of layers or chains, and none of molecules, it was typically a factor of 1.4 from the measured value, and mostly too high. None of those was a metal or a magnet, or held hydrogen."}, "notes": ["I and Br are ordered here on sites with like surroundings, over which a real sample may mix them at random. The conductivity is the ordered model's. Scattering by disorder is left out, so the disordered alloy's may be several times lower, above all where it mixes unlike masses.", "The conductivity is a mean over directions, for the perfect lattice as it is at 0 K, whether or not that survives to this temperature.", "The force constants were fitted to the forces in 244 randomly displaced supercells, with Born charges found by perturbation theory with PBEsol+U, on the crystal as relaxed in that, with a U of 2.8 eV on Cr.", "Across weak bonds the value is the least sure: in three layered crystals, other random supercells moved it by 11 to 24%, and the ratio of the best direction to the worst by up to 37%.", "The forces are those of the ferromagnetic state that was calculated, at 0 K. Heat that the spins carry is left out, and so is their scattering of phonons. That scattering would lower the lattice's part, above all where the spins are disordered. In our test at 300 K, MnF₂, MnO and MnTe, and NiO and Fe₂O₃ with a U, came out at 0.7 to 1.4 times their measured conductivities, but Cr₂O₃ at 3.4 times.", "The strongest bonds set the cubic forces' share, which says little of a loosely held atom.", "The carriers' medians are weighted by the heat that each mode carries, and that of the free path needn't be the product of the other two. These medians follow whichever modes still carry the heat, so more scattering can raise them.", "The carriers' speed along a direction is only its part that way, and the figures that name no direction are of the mean.", "Branches are counted from the lowest at each wavevector.", "The phonons' mesh has 1,995 wavevectors, and a listed mode's share of the heat is that of all its equivalent wavevectors together. The modes nearest Γ also stand for the longer waves that the mesh misses, so their shares, and those of the lowest frequencies, depend on the mesh.", "Tunnelling between branches is in the conductivity, and is left out of the shares of the heat and of the medians.", "The grains' walls are taken to scatter every phonon. The values by axis within one grain include tunnelling.", "An element's sites are numbered in the order in which the structure lists them.", "The heat capacity and the diffusivity too are the vibrations' alone.", "Wavevectors q are in the reciprocal axes of the conventional cell.", "The values leave out spin–orbit coupling.", "The remaining notes are on the crystal's structure and ground state.", "Without a U, the gap in r²SCAN+rVV10 of a compound with moments on an open d shell can be several times too narrow.", "r²SCAN+rVV10 can choose the wrong magnetic order, or give one to a crystal that really has none."], "caution": "The crystal's structure or ground state is in some doubt; see the notes after the results.", "structure": {"cell": {"a": 3.609, "b": 4.729, "c": 8.406}, "sites": [["Cr", "1a", 0, 0, 0], ["Cr", "1d", 0.5, 0.5, 0.2385], ["S", "1b", 0, 0.5, 0.05], ["S", "1c", 0.5, 0, 0.1888], ["I", "1b", 0, 0.5, 0.4758], ["Br", "1c", 0.5, 0, 0.7901]], "relaxed_in": "r²SCAN+rVV10", "starting_structure": "a calculated one, made by putting other elements into a structure from the Materials Project or the Crystallography Open Database and relaxing it with the learned potential PET-OMat"}, "values": {"conductivity_W_per_m_K": 7.8, "conductivity_by_axis_W_per_m_K": {"a": 14, "b": 8.9, "c": 0.74}, "isotopically_pure_conductivity_W_per_m_K": 7.9, "conductivity_in_100_nm_grains_W_per_m_K": 5.1, "conductivity_by_axis_within_one_100_nm_grain_W_per_m_K": {"a": 8.8, "b": 6.1, "c": 0.45}, "frequency_below_which_heat_is_carried_in_100_nm_grains_cm-1": {"50%": 95, "90%": 230}, "percent_of_heat_by_the_lowest_three_branches_in_100_nm_grains": 37, "lattice_thermal_diffusivity_mm2_per_s": 4.9, "isochoric_heat_capacity_MJ_per_m3_K": 1.58, "heat_carriers": {"median_free_path_nm": 30, "median_speed_km_per_s": 2.3, "median_lifetime_ps": 15, "percent_of_heat_capacity_that_carries_half_the_heat": 3.5}, "heat_carriers_along_the_best_direction": {"median_speed_km_per_s": 2.0, "median_lifetime_ps": 16, "percent_of_heat_capacity_that_carries_half_the_heat": 1.9}, "heat_carriers_along_the_worst_direction": {"median_speed_km_per_s": 0.86, "median_lifetime_ps": 25, "percent_of_heat_capacity_that_carries_half_the_heat": 0.27}, "frequency_below_which_heat_is_carried_cm-1": {"50%": 71, "90%": 198}, "percent_of_heat_by_frequency_cm-1": {"0 to 25": 15, "25 to 50": 22, "50 to 75": 16, "75 to 100": 11, "100 to 125": 11, "125 to 150": 6, "150 to 175": 5, "175 to 200": 3, "200 to 225": 2, "225 to 250": 4, "over 250": 4}, "percent_of_heat_by_branch": {"1": 8, "2": 22, "3": 22, "4": 12, "5": 6, "6": 6, "7 to 18": 25}, "modes_that_carry_the_most_heat": [{"branch": 2, "at": "q = (1/19, 0, 0)", "equivalent_wavevectors": 2, "frequency_cm-1": 13, "speed_km_per_s": 2.6, "lifetime_ps": 770, "percent_of_heat": 3.6}, {"branch": 2, "at": "q = (0, 1/15, 0)", "equivalent_wavevectors": 2, "frequency_cm-1": 13, "speed_km_per_s": 2.7, "lifetime_ps": 760, "percent_of_heat": 3.5}, {"branch": 3, "at": "q = (1/19, 0, 0)", "equivalent_wavevectors": 2, "frequency_cm-1": 25, "speed_km_per_s": 5.1, "lifetime_ps": 140, "percent_of_heat": 2.5}, {"branch": 3, "at": "q = (1/19, 0, 1/7)", "equivalent_wavevectors": 4, "frequency_cm-1": 28, "speed_km_per_s": 4.6, "lifetime_ps": 60, "percent_of_heat": 1.7}, {"branch": 3, "at": "q = (1/19, 1/15, 0)", "equivalent_wavevectors": 4, "frequency_cm-1": 31, "speed_km_per_s": 4.1, "lifetime_ps": 62, "percent_of_heat": 1.2}, {"branch": 3, "at": "q = (1/19, 1/15, 1/7)", "equivalent_wavevectors": 8, "frequency_cm-1": 34, "speed_km_per_s": 3.8, "lifetime_ps": 38, "percent_of_heat": 1.2}, {"branch": 2, "at": "q = (1/19, 1/15, 0)", "equivalent_wavevectors": 4, "frequency_cm-1": 23, "speed_km_per_s": 3.0, "lifetime_ps": 110, "percent_of_heat": 1.1}, {"branch": 3, "at": "q = (0, 1/15, 0)", "equivalent_wavevectors": 2, "frequency_cm-1": 24, "speed_km_per_s": 4.3, "lifetime_ps": 88, "percent_of_heat": 1.1}], "heat_capacity_weighted_anharmonic_linewidth_percent_of_frequency": 0.92, "cubic_forces_at_classical_thermal_displacements_percent_of_harmonic": 16, "four_phonon_percent_of_heat_carrying_phonons_scattering": 11, "tunnelling_percent_of_conductivity": 1}, "ground_state": {"method": "r²SCAN+rVV10", "program": "dft", "energy_above_hull_meV_per_atom": 9, "magnetic_order": "ferromagnetic", "kind_of_order_is_decided_in_this_method": false}, "notes_on_the_results": {"notes": ["The conductivity would be 15% higher without four-phonon scattering, and 6% lower in the relaxation-time approximation.", "Our own correction for the longest sound waves, which phono3py's mesh samples poorly, gives 7% of the conductivity.", "By the fitted force constants, the lowest optical mode at Γ is 58 cm⁻¹, moving the atoms mostly along b, with 60% of its kinetic energy on I and 29% on Br; and the lowest mode of the waves that double the cell, at q = (0, 0, 1/2), is 26 cm⁻¹, moving the atoms mostly along a, with 33% of its kinetic energy on I, 29% on Cr (15% on Cr2 and 14% on Cr1), 19% on Br and 18% on S. Under 40 cm⁻¹ the fit can be off by tens of cm⁻¹, and can hide a weak instability. A mode can be low because its atoms are heavy, so these shares needn't show which atom is held most loosely.", "A separate calculation of its harmonic spectrum, by frozen waves, found no imaginary mode at its own wavevectors.", "The remaining notes are on the crystal's structure and ground state.", "The magnetic order is undecided, since the lowest states are too close to rank with confidence.", "The gap depends on the order: in r²SCAN+rVV10 and on the same k-points, another state, with opposed spins and no net moment, has a gap that is 0.14 eV wider."]}, "run_times": {"this_property": ["Drawing of randomly displaced supercells: 2 s on 4 vCPUs (AMD EPYC).", "r²SCAN+rVV10 single point, 192 runs (spin-polarised): from 7 s to 82 s (both of those: 24 atoms, 2×2×2 k-mesh) on 16 vCPUs, summing to 52 min.", "r²SCAN+rVV10 single point, 56 runs (18 atoms, 12 k-points, spin-polarised): 21 to 36 s each on 4 vCPUs (Intel Xeon), summing to 25 min.", "PBEsol+U single point, 13 runs (6 atoms, spin-polarised): from 6 s (40 k-points, light settings) to 25 s (320 k-points) on 4 vCPUs (Intel Xeon), summing to 2.5 min.", "PBEsol+U search for the lowest filling of the orbitals, 2 runs (6 atoms, 16 k-points, spin-polarised, light settings): 5 to 8 s each on 4 vCPUs (Intel Xeon).", "PBEsol+U relaxation (6 atoms, 126 k-points, spin-polarised, 7 steps): 32 s on 4 vCPUs (Intel Xeon).", "PBEsol+U relaxation (6 atoms, 252 k-points, spin-polarised, 4 steps): 11 s on 16 vCPUs (Intel Xeon).", "PBEsol+U single point with band energies, 2 runs (6 atoms, 252 k-points, spin-polarised): 27 s (bands at 26 k-points) and 33 s (bands at 179 k-points) on 4 vCPUs (Intel Xeon).", "PBEsol+U DFPT permittivity and Born charges with their ground state (6 atoms, 252 k-points, 760-point k-mesh for the density and further k-points of its own for the field's response, spin-polarised): 3.4 min on 16 vCPUs (Intel Xeon).", "phono3py and FourPhonon, phonon Boltzmann transport with three-phonon scattering and randomly sampled four-phonon processes, after a fit of force constants to given forces (6 atoms, 1,995 three-phonon q-points): 3.4 min on 16 vCPUs (AMD EPYC).", "Together these used 18 vCPU-hours."]}}